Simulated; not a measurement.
{"title": "SiCl₂ leaving (*Si)₂SiCl₂, on Si(100)-(2×1), with one Cl on each dimer atom (after 1 HCl)", "sort": "desorption of a product", "process": "chemical etching, by neutral molecules or atoms in a vacuum, with no ions, light or solvent", "equation": "(*Si)₂SiCl₂ → the surface without it + SiCl₂(g)", "notation": "A star marks an atom that is bound to the rest of the solid, a dot a dangling bond, and (g) one molecule or atom in the gas.", "surface": "Si(100)-(2×1), with one Cl on each dimer atom. The surface had already been through (*Si)₂(*SiCl)SiCl + HCl(g) → (*Si)₂SiCl₂ + *SiHCl. Each earlier step gave the lowest such product that a search found, whatever its barrier.", "series": [{"series": "A surface atom desorbs with its end groups (the atom's end groups: Cl₂; the atom's bonds to the solid: 2; the earlier steps: 1 × HCl; what leaves with it: Cl₂)", "what_changes": "the surface and its site", "here": "Si(100)-(2×1), with one Cl on each dimer atom; site 1; (*Si)₂SiCl₂"}, {"series": "A surface atom desorbs with its end groups (the surface: Si(100)-(2×1), with one X on each dimer atom; the site: 1; the atom's end groups: X₂; the atom's bonds to the solid: 2; the earlier steps: 1 × HX; what leaves with it: X₂)", "what_changes": "the halogen X", "here": "Cl"}], "method": {"slab": "The slab was cut from the bulk crystal, with 7 atomic layers and an H-capped back. The lowest 2 layers and their H are held. For this record DFT relaxed all but the 32 held atoms of the slab's 82 (Si₅₆H₁₇Cl₉), in a periodic cell of 10.87 by 10.87 Å at 90° (1.18 nm²) that is 27.5 Å high.", "dft": "Plane-wave PAW DFT, with a cutoff of 510 eV (around which the plane waves fade out), a 2×2 mesh of k-points shifted from Γ by 0.5 and 0.5 of a step, Gaussian smearing of 0.01 eV and a dipole correction. Each gas is one molecule in a box, at the same cutoff. Structures were converged on r²SCAN+rVV10's own forces, to 0.03 eV/Å unless a doubt says otherwise, by our optimiser, in which a learned potential only chooses the next point. Each energy is then a single point with a search for lower electronic states, magnetic ones included. The values in HSE06-D3(BJ), rev-vdW-DF2 and RPBE are such single points on r²SCAN+rVV10's structures, and not those methods' own minima or saddles. RPBE has no dispersion term, so can put a state that dispersion binds, as it does a large adsorbed molecule, far too high.", "search": "Paths were searched with the potential PET-MAD (PET-MAD-S 1.6, learned from r²SCAN without spin), with D3(BJ) added. From 2 choices of reacting atoms it relaxed 112 poses with the bonds half made, tried to climb from 8 of them to saddles, and drove the bonds from 10 other starts, and found 11 paths, repeats included. The choices were of these sorts: directly; with its two neighbours drawn together. 8 of the lowest paths were then tried in DFT. The record gives the lowest, preferring those without side reactions. Each saddle has a negative curvature in DFT, and was followed down on both sides. A lower path, or another reaction altogether, may exist. Beside those counts, a second search from 25 new starts, with another learned potential, offered DFT two further paths. The path that is given came from it. The lowest product was also sought by a second search, from new starts.", "clusters": "A value “on a cluster” is the slab's in HSE06-D3(BJ), plus the named method's less HSE06-D3(BJ)'s on H17Cl3Si12, which is cut from each structure around the reacting atoms, with H on its 17 cut bonds. A gas is its own cluster. Those runs are the DFT code's, all-electron and scalar-relativistic, with the functionals in x2c-TZVPPall with added diffuse functions, and with no counterpoise correction. Whatever the cluster leaves out, such as most of a molecule's binding by dispersion, stays the hybrid's. As a test of the cut, the change from r²SCAN+rVV10 to HSE06-D3(BJ) in the barrier differs by 0.03 eV between cluster and slab, or 1% of that value.", "zero_point_terms": "They are harmonic, from the vibrations of 12 atoms at and around the reacting bonds, with all the others held."}, "known_errors": ["Against seven measured activation energies of eliminations from silanes, halodisilanes and germanes in the gas, r²SCAN+rVV10 with zero-point terms was off by 0.18 eV on average (8%), and missed our mark on the changes between like reactions (0.28 eV off, or about 100% of their mean size). On those molecules ωB97M-V (7%) and CCSD(T) (5%) met our marks. Taking SiF₂, SiCl₂, GeCl₂ or GeBr₂ out of a whole dimer on a perfect (100) terrace needed about twice the energy that their measured desorption temperatures imply (2.1 eV or 93% more, for an assumed prefactor of 10¹⁴ per second), which missed our mark, so a real face probably loses them by another route.", "In a random 44 steps with a whole barrier, a harder search from another seed moved that by a mean 0.04 eV (3%), and lowered no highest saddle by over 0.05 eV, but in two it found only a barrier 0.3 or 0.5 eV (5 or 48%) higher. Of eight with a partial or stray path, it lowered one by 1.05 eV (75% of those barriers' mean). Of 11 with no barrier, it gave a saddle in one. ", "Energies are electronic ones, extrapolated to no smearing, with no zero-point, thermal or entropy terms and no spin–orbit coupling. They hold for this slab and coverage, and the slab's size wasn't varied for this case.", "A surface that earlier steps prepared may not be in its lowest form. "], "doubts": ["Some of these results are doubtful; see the notes after them."], "reacting_bonds": {"mechanism_searched": "The reacting Si atom and its Cl₂ are drawn away from every atom that holds them.", "site_and_mechanism": "with its two neighbours drawn together", "bonds_to_break": ["Si49–Si41", "Si49–Si48"], "pairs_that_the_search_drew_together": ["Si41–Si48"]}, "outcome": "One saddle was found on the path. The step's largest rise is from the surface before the step to the products apart.", "values": [{"quantity": "barrier", "definition": "The energy of the saddle less that of the surface before the step.", "eV": {"r²SCAN+rVV10": 2.36, "HSE06-D3(BJ)": 2.46, "rev-vdW-DF2": 2.01, "RPBE": 1.71, "ωB97M-V on a cluster": 2.61}, "agreement": "The slab's 3 methods with dispersion span 0.45 eV, or 19% of r²SCAN+rVV10's value.", "zero_point_term_to_add_eV": {"r²SCAN+rVV10": -0.06}}, {"quantity": "reverse barrier", "definition": "The energy of the saddle less that of the path's end.", "eV": {"r²SCAN+rVV10": 0.08, "HSE06-D3(BJ)": 0.12, "rev-vdW-DF2": 0.18, "RPBE": 0.13, "ωB97M-V on a cluster": 0.34}, "agreement": "The slab's 3 methods with dispersion span 0.10 eV.", "zero_point_term_to_add_eV": {"r²SCAN+rVV10": 0.01}}, {"quantity": "largest rise", "definition": "Each method's own largest rise from one state to a later one, between the reactants and the products, among the states that it calculated. In r²SCAN+rVV10 it's from the surface before the step to the products apart.", "eV": {"r²SCAN+rVV10": 2.86, "HSE06-D3(BJ)": 3.13, "rev-vdW-DF2": 2.36, "RPBE": 1.71, "ωB97M-V on a cluster": 2.93}, "agreement": "The slab's 3 methods with dispersion span 0.77 eV, or 27% of r²SCAN+rVV10's value.", "zero_point_term_to_add_eV": {"r²SCAN+rVV10": -0.1}}, {"quantity": "reaction energy", "definition": "The energy of the products apart less that of the surface before the step. It's negative where the step releases energy. The surface after is the lowest of 2 relaxed forms.", "eV": {"r²SCAN+rVV10": 2.86, "HSE06-D3(BJ)": 3.13, "rev-vdW-DF2": 2.36, "RPBE": 1.14, "ωB97M-V on a cluster": 2.93}, "agreement": "The slab's 3 methods with dispersion agree on the sign, and span 0.77 eV, or 27% of r²SCAN+rVV10's value. RPBE, without dispersion, has the same sign as r²SCAN+rVV10.", "zero_point_term_to_add_eV": {"r²SCAN+rVV10": -0.1}}, {"quantity": "reaction energy before anything leaves", "definition": "The energy of the path's end less that of the surface before the step.", "eV": {"r²SCAN+rVV10": 2.28, "HSE06-D3(BJ)": 2.33, "rev-vdW-DF2": 1.83, "RPBE": 1.58, "ωB97M-V on a cluster": 2.26}, "agreement": "The slab's 3 methods with dispersion agree on the sign, and span 0.50 eV, or 22% of r²SCAN+rVV10's value. RPBE, without dispersion, has the same sign as r²SCAN+rVV10.", "zero_point_term_to_add_eV": {"r²SCAN+rVV10": -0.07}}, {"quantity": "desorption energy of what leaves", "definition": "The energy of the products apart less that of the path's end. It includes the surface's relaxation afterwards, and no barrier to it was searched for.", "eV": {"r²SCAN+rVV10": 0.59, "HSE06-D3(BJ)": 0.79, "rev-vdW-DF2": 0.53, "RPBE": -0.44, "ωB97M-V on a cluster": 0.66}, "agreement": "The slab's 3 methods with dispersion agree on the sign, and span 0.26 eV, or 44% of r²SCAN+rVV10's value. RPBE, without dispersion, has the opposite sign to r²SCAN+rVV10.", "zero_point_term_to_add_eV": {"r²SCAN+rVV10": -0.03}}], "rate_constants": {"about": "log₁₀ of rates in s⁻¹ over one saddle at one site, by harmonic transition-state theory. Each takes its method's energies, and r²SCAN+rVV10's quantum vibrations of the atoms that the zero-point terms cover, with those under 50 cm⁻¹ raised to that. The spread is that of the methods with dispersion. It isn't the whole error, since tunnelling, other paths, anharmonic motion and the other atoms' entropy are left out. None is given where a barrier is too low for the theory, or from a molecule that the method binds by under 3kT. They haven't been checked against measurements, and aren't rates of growth or etching.", "tables": [{"of": "From the surface before the step over the saddle. The products lie above this saddle, so the whole step can be far slower.", "rates": [{"celsius": 25, "log10_per_second": {"r²SCAN+rVV10": -26.0, "HSE06-D3(BJ)": -27.6, "rev-vdW-DF2": -20.1, "RPBE": -15.1, "ωB97M-V on a cluster": -30.2}, "spread_in_decades": 10.1}, {"celsius": 250, "log10_per_second": {"r²SCAN+rVV10": -9.0, "HSE06-D3(BJ)": -10.0, "rev-vdW-DF2": -5.7, "RPBE": -2.8, "ωB97M-V on a cluster": -11.4}, "spread_in_decades": 5.7}, {"celsius": 600, "log10_per_second": {"r²SCAN+rVV10": 0.0, "HSE06-D3(BJ)": -0.5, "rev-vdW-DF2": 2.0, "RPBE": 3.8, "ωB97M-V on a cluster": -1.4}, "spread_in_decades": 3.4}]}, {"of": "Backwards from the path's end over the saddle.", "rates": [{"celsius": 25, "log10_per_second": {"r²SCAN+rVV10": 10.1, "HSE06-D3(BJ)": 9.5, "rev-vdW-DF2": 8.5, "RPBE": null, "ωB97M-V on a cluster": 5.7}, "spread_in_decades": 4.4}, {"celsius": 250, "log10_per_second": {"r²SCAN+rVV10": 10.8, "HSE06-D3(BJ)": 10.4, "rev-vdW-DF2": 9.8, "RPBE": null, "ωB97M-V on a cluster": 8.3}, "spread_in_decades": 2.5}, {"celsius": 600, "log10_per_second": {"r²SCAN+rVV10": 11.1, "HSE06-D3(BJ)": 10.9, "rev-vdW-DF2": 10.5, "RPBE": null, "ωB97M-V on a cluster": 9.6}, "spread_in_decades": 1.5}]}]}, "notes": ["A separate search over sites and conformers found no product of this equation alone that lies more than 0.05 eV below this path's.", "HSE06-D3(BJ)'s values, and those on a cluster that build on them, are less sure, since the program warned of the saddle (dispersion reference change)."], "states": {"about": "All of these are r²SCAN+rVV10's, unless a key names another method. An atom's number is its place in the cell, and a bonded neighbour is any atom within about 1.3 times the sum of the covalent radii, which at a saddle can be a mere contact. Energies count from the surface before the step, with any arriving gas far away. An imaginary wavenumber is from DFT's curvature along a direction that the optimiser's model gave, so its size is a lower limit. Bader's charges are left out where their basins were doubtful, and on a slab with covalent bonds between like atoms, where their signs can mislead. Löwdin's are on another scale, and are too positive by the electrons that their orbitals miss, as their mean shows. A slab's gap and edges are those of the whole thin slab at its k-points, surface states and underside included, so they aren't the material's own. Those points omit Γ, so they can overstate even the slab's gap, and serve only to compare states. Where a molecule has no bound empty level, its LUMO is a state of its box. The dipole is the whole cell's, and is positive where its positive end is on top.", "in_order": [{"state": "the surface before the step", "is": "a minimum", "energy_eV": 0.0, "lengths_Å": {"Si49–Si41": 2.37, "Si49–Si48": 2.37, "Si41–Si48": 3.84}, "bonded_neighbours_Å": {"Si41": "Si50 2.35, Si37 2.36, Si49 2.37, Si34 2.39", "Si48": "Si56 2.35, Si36 2.36, Si49 2.37, Si33 2.39", "Si49": "Cl81 2.07, Cl73 2.08, Si41 2.37, Si48 2.37"}, "loewdin_charges_e": {"Si41": -0.02, "Si48": -0.02, "Si49": 0.64, "mean of all atoms": 0.04}, "gap_eV": {"r²SCAN+rVV10": 1.52, "HSE06-D3(BJ)": 1.97}, "band_edges_from_the_vacuum_eV": {"r²SCAN+rVV10": {"highest_filled": -6.2, "lowest_empty": -4.68}, "HSE06-D3(BJ)": {"highest_filled": -6.54, "lowest_empty": -4.56}}, "dipole_e_Å": -0.65}, {"state": "the path's start", "is": "a minimum", "energy_eV": 0.0, "lengths_Å": {"Si49–Si41": 2.37, "Si49–Si48": 2.37, "Si41–Si48": 3.84}}, {"state": "the saddle", "is": "a saddle", "energy_eV": 2.36, "lengths_Å": {"Si49–Si41": 4.35, "Si49–Si48": 2.86, "Si41–Si48": 3.13}, "imaginary_wavenumber_per_cm": 36, "bonded_neighbours_Å": {"Si41": "Si37 2.36, Si34 2.37, Si50 2.43", "Si48": "Si33 2.40, Si36 2.42, Si56 2.45, Si49 2.86", "Si49": "Cl81 2.06, Cl73 2.07, Cl80 2.34, Si48 2.86"}, "loewdin_charges_e": {"Si41": -0.07, "Si48": 0.06, "Si49": 0.67, "mean of all atoms": 0.04}, "gap_eV": {"r²SCAN+rVV10": 0.84, "HSE06-D3(BJ)": 1.15}, "dipole_e_Å": -0.52, "other_bonds_since_the_reactants": "Si49–Cl80 formed"}, {"state": "the path's end", "is": "a minimum", "energy_eV": 2.28, "lengths_Å": {"Si49–Si41": 4.49, "Si49–Si48": 3.44, "Si41–Si48": 3.05}, "bonded_neighbours_Å": {"Si41": "Si37 2.36, Si34 2.38, Si50 2.47", "Si48": "Si33 2.37, Si36 2.38, Si56 2.47", "Si49": "Cl73 2.09, Cl81 2.10"}, "loewdin_charges_e": {"Si41": 0.03, "Si48": 0.02, "Si49": 0.5, "mean of all atoms": 0.04}, "gap_eV": {"r²SCAN+rVV10": 0.96, "HSE06-D3(BJ)": 1.34}, "dipole_e_Å": -0.72}, {"state": "the surface after the step", "is": "a minimum", "lengths_Å": {"Si41–Si48": 3.05}, "bonded_neighbours_Å": {"Si41": "Si37 2.36, Si34 2.38, Si50 2.47", "Si48": "Si36 2.35, Si33 2.38, Si56 2.47"}, "loewdin_charges_e": {"Si41": 0.02, "Si48": 0.02, "mean of all atoms": 0.04}, "gap_eV": {"r²SCAN+rVV10": 0.94, "HSE06-D3(BJ)": 1.34}, "band_edges_from_the_vacuum_eV": {"r²SCAN+rVV10": {"highest_filled": -6.23, "lowest_empty": -5.29}, "HSE06-D3(BJ)": {"highest_filled": -6.55, "lowest_empty": -5.21}}, "dipole_e_Å": -0.62}, {"state": "the leaving gas", "is": "a molecule of SiCl₂", "bonded_neighbours_Å": {"Si49": "Cl73 2.08, Cl81 2.08"}, "loewdin_charges_e": {"Si49": 0.6, "mean of all atoms": 0.06}, "homo_lumo_gap_eV": {"r²SCAN+rVV10": 3.3, "HSE06-D3(BJ)": 4.12}}]}, "structures": {"about": "Positions in Å of the reacting groups and the atoms that hold them, with the vacuum along +z. The minima and saddles are r²SCAN+rVV10's. The slab is periodic in its plane, so two bonded atoms may be printed a cell apart.", "the path's start": "Si33 0.00 5.45 12.51; Si34 2.70 8.15 12.51; Si36 2.74 2.73 12.28; Si37 5.42 5.42 12.28; Si41 4.15 6.72 13.77; Si48 1.43 4.01 13.77; Si49 2.77 5.38 15.16; Si50 5.95 7.66 14.95; Si56 0.49 2.21 14.95; Cl73 1.39 6.79 15.80; Cl80 -0.02 2.70 16.89; Cl81 3.34 4.79 17.06", "the saddle": "Si33 0.03 5.44 12.52; Si34 2.74 8.11 12.44; Si36 2.75 2.84 12.35; Si37 5.37 5.42 12.27; Si41 3.84 6.46 13.74; Si48 1.60 4.29 13.91; Si49 1.36 4.56 16.75; Si50 5.72 7.48 14.89; Si56 0.56 2.22 14.71; Cl73 0.48 5.48 18.38; Cl80 -0.07 2.70 16.75; Cl81 3.00 3.67 17.63", "the path's end": "Si33 0.02 5.44 12.47; Si34 2.71 8.11 12.45; Si36 2.75 2.81 12.27; Si37 5.36 5.40 12.26; Si41 3.84 6.46 13.72; Si48 1.67 4.31 13.75; Si49 0.75 5.54 16.84; Si50 5.74 7.50 14.92; Si56 0.68 2.35 14.88; Cl73 0.01 5.50 18.79; Cl80 0.19 2.66 16.89; Cl81 2.80 5.72 17.25"}, "notes_on_the_results": {"doubts": ["The layer is crowded, with a Cl of the reacting atom 2.96 Å from another atom's, and the energies include that strain or its relief."]}, "run_times": ["search for the lowest product with the learned potential PET-MAD and D3(BJ), 2 runs (82 atoms): 90 to 237 s each on 16 vCPUs (AMD EPYC, Intel Xeon).", "r²SCAN+rVV10 relaxation, with the learned potential PET-MAD choosing the steps, 7 runs (79 to 82 atoms): 23 to 89 s each on 16 vCPUs (AMD EPYC, Intel Xeon).", "r²SCAN+rVV10 single point, with a search for lower electronic states, 11 runs (79 to 82 atoms): 41 to 578 s each on 16 vCPUs (AMD EPYC, Intel Xeon).", "r²SCAN+rVV10 relaxation of a molecule in the DFT code, with the learned potential PET-MAD choosing the steps, 2 runs (2 to 3 atoms): 11 to 25 s each on 8 vCPUs (AMD EPYC).", "r²SCAN+rVV10 single point of a molecule in the DFT code, with a search for lower electronic states, 2 runs (2 to 3 atoms): 14 to 28 s each on 8 vCPUs (AMD EPYC).", "relaxations with the learned potential PET-MAD and D3(BJ) (82 atoms): 143 s on 8 vCPUs (AMD EPYC).", "search for the step's paths with the learned potential PET-MAD and D3(BJ) (82 atoms): 2,261 s on 16 vCPUs (Intel Xeon).", "starts for a second search with the learned potential PET-MAD and D3(BJ) (82 atoms): 96 s on 8 vCPUs (Intel Xeon).", "searches for saddles and their ends with a learned potential, and not DFT (82 atoms): 30 s on one shared H100.", "single points on a second search's paths with the learned potential PET-MAD and D3(BJ) (82 atoms): 29 s on 4 vCPUs (Intel Xeon).", "r²SCAN+rVV10 search for saddles and their ends in the DFT code, with the learned potential PET-MAD choosing the steps (82 atoms): 3,601 s on 16 vCPUs (Intel Xeon).", "first guesses at the step's saddles with the learned potential PET-MAD and D3(BJ) (82 atoms): 102 s on 16 vCPUs (Intel Xeon).", "relaxations with a learned potential, and not DFT (79 atoms): 4 s on one shared H100.", "checks of the proposed structures with the learned potential PET-MAD and D3(BJ) (82 atoms): 18 s on 8 vCPUs (AMD EPYC).", "rev-vdW-DF2 single point of a molecule in the DFT code, with a search for lower electronic states (3 atoms): 14 s on 8 vCPUs (AMD EPYC).", "RPBE single point of a molecule in the DFT code, with a search for lower electronic states (3 atoms): 8 s on 8 vCPUs (AMD EPYC).", "HSE06-D3(BJ) single point of a molecule in the DFT code, with a search for lower electronic states (3 atoms): 12 s on 8 vCPUs (AMD EPYC).", "rev-vdW-DF2 single point, with a search for lower electronic states (82 atoms): 37 s on 16 vCPUs (AMD EPYC).", "RPBE single point, with a search for lower electronic states (82 atoms): 27 s on 16 vCPUs (AMD EPYC).", "HSE06-D3(BJ) single point, with a search for lower electronic states (82 atoms): 13 s on one H200.", "rev-vdW-DF2 single points on 3 structures in the DFT code, with a search for lower electronic states (82 atoms): 361 s on 16 vCPUs (Intel Xeon).", "RPBE single points on 3 structures in the DFT code, with a search for lower electronic states (82 atoms): 130 s on 16 vCPUs (AMD EPYC).", "HSE06-D3(BJ) single points on 3 structures in the DFT code, with a search for lower electronic states (82 atoms): 43 s on one H200.", "r²SCAN+rVV10 force constants by finite differences in the DFT code, 4 runs (79 to 82 atoms): 707 to 953 s each on 16 vCPUs (AMD EPYC 9755, Intel Xeon 6975P-C).", "r²SCAN+rVV10 force constants by finite differences in the DFT code (3 atoms): 35 s on 8 vCPUs (AMD EPYC).", "single points of a molecule or a capped cluster in HSE06-D3(BJ), ωB97M-V, r²SCAN+rVV10, in a triple-zeta basis, in the DFT code, 5 runs (3 to 32 atoms): 6 to 75 s each on 8 vCPUs (AMD EPYC, Intel Xeon)."]}